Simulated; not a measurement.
{"material": "amorphous Ta₅₄Y₂₉Zr₁₇ oxide", "family": "amorphous high-κ oxides", "design": {"base": "Ta", "second": "Zr", "second_percent": 17, "third": "Y", "third_percent": 29, "fourth": null, "fourth_percent": 0, "nitrogen": 0}, "nominal_atomic_percent": {"O": 68.0, "Ta": 17.28, "Y": 9.28, "Zr": 5.44}, "method": "One cell of this glass, which learned potentials quenched from the melt and DFT then relaxed. One cell's values scatter about the glass's. Springs kept the hot anions from pairing. So fast a quench leaves more disorder than a real glass has, and the composition may really crystallise or unmix. VASP then calculated the cells in r²SCAN+rVV10 at one k-point, without spin. A cell counts as relaxed if no force is over 0.15 eV/Å. A learned potential proposes how the ions follow a strain or a field, and directions in which it slides are pinned. That can leave one cell's modulus a fifth too high. The moduli are Voigt's averages, an upper bound. Neighbours are counted within 1.32 times the cation's usual distance to its three nearest anions, and their means are over the cations. The mean bond length averages each kind of bond's median. The formation energy is from the elements' crystals and molecules, whose runs had their own cutoff and k-meshes, with no correction. The electrons' responses are plain r²SCAN's. The spectrum is of independent electrons on a finer mesh, with the empty bands raised by HSE06's shift. Tauc's line is fitted where α is 30,000 to 200,000 per cm, and no gap is given where it ends well below the cells' lowest transitions. The index is at 633 nm, from ε∞ in a finite field, with that spectrum's dispersion.", "check_against_measurements": {"summary": "Against measurements on dense films and bulk glasses of oxides and oxynitrides, this method's mean error, and its root-mean-square error in a change, were: density 1% low and 5% (45 cases); Young's modulus 18% low and 21% (29 cases); index 1% high and 3% (34 cases); dielectric constant κ 3% low and 37% (76 cases); Tauc gap 13% low and 23% (31 cases, and 1 with no value). Over amorphous materials of all sorts, they were 1% high and 2% for 50 bond lengths, and 1% high and 13% for 53 coordination numbers. No formation energy or thermal conductivity was compared.", "properties": {"density": {"bar": "met", "least_change_taken_as_resolved": "12%"}, "Young's modulus": {"bar": "missed, with an error in a change of 21% (23% among films), against a bar of 11% and 64% for predicting no change", "least_change_taken_as_resolved": "26%"}, "refractive index": {"bar": "missed, with an error in a change of 4.1% among films, against a bar of 3.5% and 19% for predicting no change", "least_change_taken_as_resolved": "7%"}, "dielectric constant κ": {"bar": "missed, with an error in a change of 37% (45% among films), against a bar of 15% and 90% for predicting no change", "least_change_taken_as_resolved": "57%"}, "Tauc gap": {"bar": "missed, with an error in a change of 23%, against a bar of 9% and 39% for predicting no change", "least_change_taken_as_resolved": "26%"}, "mean bond length": {"bar": "missed, with an error in a change of 2.7% among films, against a bar of 2% and 22% for predicting no change", "least_change_taken_as_resolved": "4%"}, "mean coordination number": {"bar": "missed, with an error in a change of 13% (15% among films), against a bar of 10% and 69% for predicting no change", "least_change_taken_as_resolved": "17%"}}}, "atoms_in_the_cell": {"O": 66, "Ta": 17, "Y": 9, "Zr": 5}, "density_g_per_cm3": 7.233, "youngs_modulus_gpa": 118.861, "mean_coordination": 6.548, "mean_bond_length_angstrom": 2.129, "formation_energy_ev_per_atom": -3.404, "static_dielectric_constant": 21.403, "refractive_index": 2.125, "tauc_gap_ev": 4.969, "bulk_modulus_gpa": 103.073, "shear_modulus_gpa": 45.443, "electronic_dielectric_constant": 4.353, "hse06_gap_between_levels_at_gamma_ev": 4.966, "failures": [], "structure_from_the_learned_potential": {"cubic_cell_side_angstrom": 10.777, "positions_angstrom": {"O": [[4.315, 7.27, 1.14], [8.959, 4.953, 2.851], [4.949, 7.989, 9.092], [0.506, 1.325, 10.401], [9.329, 7.659, 2.837], [6.13, 5.473, 3.539], [5.436, 8.622, 3.653], [5.122, 3.057, 3.745], [8.205, 10.436, 6.349], [2.546, 2.305, 2.796], [1.037, 5.058, 3.016], [0.785, 6.982, 8.063], [6.232, 3.867, 1.267], [0.298, 9.829, 5.768], [6.533, 7.772, 6.032], [8.434, 5.141, 0.042], [3.544, 6.626, 5.49], [8.34, 2.695, 10.244], [5.817, 10.021, 7.064], [0.062, 6.47, 0.779], [2.866, 8.26, 7.269], [5.739, 9.719, 1.22], [7.156, 9.638, 9.256], [1.125, 4.741, 6.296], [3.43, 0.111, 8.634], [0.119, 9.599, 0.525], [2.793, 9.468, 4.366], [7.666, 2.278, 5.309], [8.973, 4.624, 6.342], [8.402, 10.71, 0.908], [10.772, 1.738, 6.836], [7.864, 9.576, 3.316], [6.745, 1.702, 8.011], [9.103, 0.822, 8.594], [6.852, 1.473, 2.344], [4.332, 0.542, 2.852], [0.78, 7.2, 5.134], [3.153, 5.755, 8.019], [3.116, 3.503, 5.104], [7.474, 4.54, 8.346], [2.625, 2.825, 7.727], [8.457, 6.667, 5.17], [10.746, 9.971, 3.113], [5.913, 5.847, 10.479], [5.668, 1.327, 10.314], [2.252, 8.872, 10.035], [0.729, 10.201, 8.598], [1.78, 7.89, 2.551], [5.008, 3.662, 9.309], [5.979, 5.036, 6.157], [10.075, 2.498, 1.921], [8.795, 8.037, 0.325], [3.695, 5.692, 2.999], [2.342, 1.196, 5.36], [9.367, 8.921, 7.907], [0.273, 3.08, 4.501], [7.007, 6.872, 1.796], [1.08, 3.862, 0.711], [7.577, 7.123, 8.221], [10.668, 3.706, 9.088], [5.659, 0.297, 4.698], [3.039, 2.051, 10.142], [4.819, 1.801, 6.345], [2.899, 10.773, 0.861], [3.723, 4.491, 0.895], [2.344, 6.307, 10.332]], "Ta": [[0.899, 3.181, 2.729], [10.233, 10.595, 7.333], [6.312, 10.562, 2.797], [2.108, 0.165, 9.984], [4.0, 1.686, 4.469], [6.712, 0.985, 6.222], [9.083, 6.234, 1.39], [7.393, 8.938, 7.488], [1.915, 6.457, 6.684], [6.71, 4.224, 10.064], [7.518, 5.855, 6.742], [10.357, 2.846, 10.721], [9.526, 9.416, 1.705], [5.178, 5.618, 1.701], [1.565, 2.735, 6.191], [3.2, 7.571, 9.039], [1.03, 8.913, 4.259]], "Y": [[4.302, 2.144, 1.181], [10.691, 8.124, 9.691], [6.456, 8.035, 10.671], [3.602, 9.152, 2.141], [10.25, 5.401, 4.693], [4.481, 8.755, 5.747], [8.999, 2.978, 7.785], [7.341, 3.379, 3.266], [2.604, 4.209, 9.614]], "Zr": [[7.269, 7.584, 3.765], [7.547, 0.728, 10.027], [4.533, 1.783, 8.504], [4.464, 4.995, 4.765], [2.094, 6.139, 1.574]]}}, "structure_relaxed_by_dft": {"cubic_cell_side_angstrom": 10.735, "positions_angstrom": {"O": [[4.354, 7.28, 1.037], [8.911, 4.922, 2.866], [5.026, 7.932, 8.913], [0.555, 1.322, 10.34], [9.308, 7.61, 2.843], [6.101, 5.49, 3.542], [5.422, 8.605, 3.608], [5.058, 3.06, 3.689], [8.197, 10.386, 6.345], [2.505, 2.258, 2.801], [1.033, 5.012, 3.045], [0.692, 6.932, 7.989], [6.178, 3.874, 1.327], [0.29, 9.744, 5.75], [6.49, 7.706, 6.044], [8.326, 5.049, 0.068], [3.53, 6.617, 5.478], [8.354, 2.68, 10.171], [5.809, 9.978, 7.002], [0.036, 6.398, 0.778], [2.823, 8.237, 7.273], [5.738, 9.754, 1.108], [7.093, 9.624, 9.232], [1.117, 4.716, 6.275], [3.574, 0.135, 8.655], [0.146, 9.532, 0.529], [2.786, 9.439, 4.325], [7.673, 2.268, 5.303], [8.942, 4.603, 6.364], [8.407, 10.687, 0.906], [10.709, 1.703, 6.814], [7.838, 9.523, 3.285], [6.723, 1.68, 7.974], [9.084, 0.787, 8.614], [6.863, 1.48, 2.357], [4.336, 0.535, 2.815], [0.778, 7.164, 5.093], [3.117, 5.749, 7.988], [3.076, 3.478, 5.074], [7.4, 4.472, 8.349], [2.598, 2.783, 7.691], [8.412, 6.63, 5.192], [10.693, 9.98, 3.102], [5.863, 5.736, 10.451], [5.838, 1.845, 10.312], [2.35, 8.856, 10.009], [0.81, 10.17, 8.556], [1.75, 7.851, 2.519], [4.863, 3.801, 9.112], [5.941, 4.96, 6.13], [10.007, 2.463, 1.894], [8.759, 7.983, 0.322], [3.686, 5.748, 2.981], [2.329, 1.172, 5.352], [9.329, 8.88, 7.937], [0.227, 3.037, 4.506], [6.993, 6.837, 1.788], [1.072, 3.854, 0.746], [7.572, 7.074, 8.241], [10.688, 3.705, 9.044], [5.633, 0.294, 4.665], [3.07, 2.076, 10.105], [4.817, 1.824, 6.292], [2.866, 0.035, 0.898], [3.661, 4.494, 0.916], [2.278, 6.313, 10.275]], "Ta": [[0.86, 3.136, 2.732], [10.224, 10.518, 7.318], [6.29, 10.518, 2.743], [2.164, 0.179, 9.94], [3.972, 1.659, 4.449], [6.696, 0.957, 6.184], [8.999, 6.166, 1.37], [7.364, 8.884, 7.479], [1.875, 6.457, 6.654], [6.58, 4.019, 10.034], [7.461, 5.794, 6.772], [10.325, 2.827, 10.673], [9.494, 9.361, 1.706], [5.172, 5.611, 1.683], [1.519, 2.723, 6.156], [3.263, 7.526, 9.008], [1.023, 8.872, 4.196]], "Y": [[4.253, 2.21, 1.233], [10.688, 8.028, 9.695], [6.439, 7.935, 10.578], [3.59, 9.105, 2.096], [10.193, 5.381, 4.694], [4.448, 8.726, 5.73], [8.958, 2.945, 7.771], [7.308, 3.37, 3.303], [2.509, 4.2, 9.543]], "Zr": [[7.245, 7.538, 3.775], [7.535, 0.722, 10.001], [4.511, 1.895, 8.413], [4.423, 4.981, 4.745], [2.05, 6.057, 1.564]]}}, "run_times": ["melt and quench on the learned potential PET-MAD-S 1.6 (with VASP's single points, to correct its pressure), 6 runs (97 to 103 atoms): 7,507 to 9,701 s each on 4 vCPUs (AMD EPYC).", "r²SCAN+rVV10 relaxation in VASP, 6 runs (97 to 103 atoms): 493 to 1,508 s each on 16 vCPUs (AMD EPYC, Intel Xeon).", "r²SCAN response to a field in VASP, 4 runs (97 to 100 atoms): 1,550 to 3,199 s each on 16 vCPUs (AMD EPYC).", "r²SCAN+rVV10 force constants in VASP, 4 runs (97 to 100 atoms): 458 to 779 s each on 16 vCPUs (AMD EPYC, Intel Xeon).", "r²SCAN+rVV10 elastic constants in VASP, 6 runs (97 to 103 atoms): 488 to 1,663 s each on 16 vCPUs (AMD EPYC, Intel Xeon).", "HSE06 levels in VASP, 4 runs (97 to 100 atoms): 199 to 280 s each on 16 vCPUs (AMD EPYC, Intel Xeon).", "r²SCAN optical spectrum in VASP, 4 runs (97 to 100 atoms): 596 to 1,113 s each on 16 vCPUs (AMD EPYC)."]}